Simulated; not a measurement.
{"formula": "Y3Sc", "space_group": "P6_3/mmc", "property": "relaxed structure and formation energy", "method": {"name": "r²SCAN", "program": "dft", "known_error": "On alloys and other crystals with few anions or none in our tests, it missed measured formation enthalpies by 0.05 eV per atom and volumes by 1.5% on average. Its competing phases and elements may have used any of our builds. Put on one zero, their energies agreed within 0.13 meV per atom in nine of ten, but about one magnetic run in fifty ended in another state."}, "notes": ["A learned potential took the relaxation's first steps, and DFT finished it. No distortion of lower symmetry was looked for, except any that an order of spins or orbitals brings, so the crystal may be unstable against one.", "The hull is built from a list of measured and predicted phases of these elements, in the same method. Most of those were relaxed by a learned potential and then loosely by DFT, which in a few left the potential's cell as it was.", "In our tests the cohesive energies of 22 transition metals missed by 0.4 eV per atom on average, and a compound carries its elements' errors in proportion.", "The states at the Fermi level are averaged over about 0.1 eV.", "The formation energy is relative to hcp Y (ferromagnetic in r²SCAN, unlike the real metal; the moments lower that metal by about 40 meV per Y atom) and hcp Sc (ferromagnetic in r²SCAN, unlike the real metal; the moments lower that metal by about 40 meV per Sc atom).", "r²SCAN can give a metal moments that are too large, or that the real one lacks, and can choose the wrong order."], "values": {"formation_energy_eV_per_atom": 0.023, "energy_above_hull_meV_per_atom": 23, "cohesive_energy_eV_per_atom": 4.07, "band_gap_eV": 0.0, "states_at_fermi_level_per_eV_per_atom": 0.86, "unenhanced_sommerfeld_coefficient_mJ_per_K2_per_mol_of_atoms": 2.03, "density_g_per_cm3": 4.12, "volume_Å3_per_atom": 31.43, "magnetic_order": "ferromagnetic", "kind_of_order_is_decided_in_this_method": true, "net_moment_μB_per_formula_unit": 2.76, "dimensions_of_bonding": 3, "is_polar": false, "nearest_neighbours_Å": {"Y–Y": 3.49, "Y–Sc": 3.5}, "neighbours": {"Y": "8 Y (2 at 3.49, 4 at 3.55 and 2 at 3.63 Å) and 4 Sc (2 at 3.50 and 2 at 3.56 Å) [anticuboctahedron]", "Sc": "12 Y (6 at 3.50 and 6 at 3.56 Å) [anticuboctahedron]"}, "lowest_mixture_of_other_formulas": [{"formula": "Y", "share_of_atoms": 0.75}, {"formula": "Sc", "share_of_atoms": 0.25}], "energy_above_that_mixture_meV_per_atom": 23}, "structure": {"cell": {"a": 7.116, "c": 5.734}, "sites": [["Y", "6h", 0.8302, 0.6604, 0.25], ["Sc", "2c", "1/3", "2/3", 0.25]], "relaxed_in": "r²SCAN", "before_relaxation": {"source": "a calculated one from the Alexandria database", "space_group": "P6_3/mmc", "cell": {"a": 7.131, "c": 5.546}, "sites": [["Y", "6h", 0.8305, 0.661, 0.25], ["Sc", "2c", "1/3", "2/3", 0.25]]}}, "notes_on_the_results": {"notes": ["Learned potentials relaxed some other structures of this formula and put them higher, and DFT didn't calculate them. The nearest is in space group R-3m, and is estimated to lie about 65 meV per atom higher.", "The relaxed crystal is itself among the listed phases, one built by analogy with a form of Ho₃Sc."]}, "run_times": {"relaxation_and_ground_state": ["The learned potential PET-MAD, first guess at the structure, which DFT may not use (8 atoms): 12 s on 4 vCPUs (AMD EPYC).", "r²SCAN single point, 10 runs (8 atoms): from 11 s (150 k-points, light settings) to 2.3 min (150 k-points, spin-polarised, light settings) on 4 vCPUs, summing to 7.3 min.", "r²SCAN single point, 6 runs (16 atoms, spin-polarised): from 9 s (75 k-points, light settings) to 51 s (108 k-points, light settings) on 16 vCPUs (AMD EPYC), summing to 2.5 min.", "r²SCAN relaxation, 2 runs (spin-polarised, 5 steps): 16 s (8 atoms, 189 k-points) and 42 s (16 atoms, 108 k-points) on 16 vCPUs.", "r²SCAN single point, 2 runs (8 atoms, 150 k-points, spin-polarised, light settings): 86 s to 4.2 min each on 4 vCPUs (Intel Xeon).", "r²SCAN single point with band energies (8 atoms, 490 k-points, bands at 96 k-points, spin-polarised): 11 s on 16 vCPUs (AMD EPYC).", "Together these used 1.8 vCPU-hours."]}}